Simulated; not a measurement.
{"formula": "BaTi2F10", "space_group": "C2/c", "property": "point defect", "of": {"defect": "Al on Ti's site"}, "method": {"name": "r²SCAN supercell at one k-point, searched from several starting structures in PBEsol, corrected for its size, and set against HSE06's band edges", "program": "VASP 6.6.1, with our DFT code for the band edges and the permittivity, and pydefect 0.10.1 for the correction", "known_error": "Twenty-four acceptors' levels were 0.26 eV from measured ones on average, and mostly too deep; formation energies were 0.5 eV off for Schottky and Frenkel pairs, nearly all in halides, and a like calculation of neutral oxygen vacancies was 0.8 eV off."}, "notes": ["Charges from +3 to −1 were calculated, in a supercell of 78 atoms whose images lie 10.9 Å apart. There, at one mean-value k-point, away from Γ, VASP relaxed 18 defect structures with PBEsol, and then, with r²SCAN, the best at each charge that the defect held. A relaxation stops, often at its first step in the second functional, once it is predicted to gain under 4 meV more in the first or 8 meV in the second, and that gain is counted. One that runs out of steps may have up to 50 meV left. The size correction (after Kumagai and Oba) uses a static permittivity of 9.0 to 12.4 by axis.", "This Al has no valence electron left to give once the defect's charge is −1, so at +1 and +3 the further holes are on the host's atoms. Only the nearest neighbours are listed, so longer bonds may be left out.", "The remaining notes are on the crystal's structure and ground state.", "The gap of a halide in r²SCAN is typically 25 to 35% too narrow, by our tests."], "caution": "Some of these results are doubtful; see the notes after them.", "values": {"stable_charges": null, "transition_levels": null}, "structure": {"cell": {"a": 6.016, "b": 14.763, "c": 8.387, "beta": 107.08}, "sites": [["Ba", "4e", 0, 0.0763, 0.25], ["Ti", "8f", 0.1936, 0.343, 0.1061], ["F", "4e", 0, 0.294, 0.25], ["F", "4e", 0, 0.8026, 0.25], ["F", "8f", 0.0814, 0.3607, 0.552], ["F", "8f", 0.1621, 0.208, 0.0757], ["F", "8f", 0.1835, 0.059, 0.9854], ["F", "8f", 0.2258, 0.4294, 0.2674]], "relaxed_in": "r²SCAN", "starting_structure": "a guess, made by putting other elements into another crystal's structure, and relaxing or resizing it with learned potentials"}, "ground_state": {"method": "r²SCAN", "program": "our DFT code", "energy_above_hull_meV_per_atom": 32, "magnetic_order": "none"}, "notes_on_the_results": {"notes": ["The band edges are HSE06's, by our DFT code, 6.2 eV apart. Aligned by the mean electrostatic potential, HSE06's valence-band top lies 1.04 eV below r²SCAN's, and its conduction-band bottom 0.63 eV above r²SCAN's, whose gap is 4.53 eV with the supercell's settings. Unless it is said below, a deep level stays put while those edges move, so its depth changes by that edge's shift.", "The defect's levels aren't settled, since at a charge of +3 the whole cell rearranged.", "The study goes on without counting those runs of the defect, so none of the numbers below is settled. As the Fermi level rises through the gap, the defect's charge goes from +3 to +2, then +1, then 0, then −1. (+3/+2) lies 0.63 eV above the valence-band top and 5.57 eV below the conduction-band bottom. (+2/+1) lies 1.55 eV above the valence-band top and 4.65 eV below the conduction-band bottom. (+1/0) lies 1.67 eV above the valence-band top and 4.53 eV below the conduction-band bottom. (0/−1) lies 2.52 eV above the valence-band top and 3.68 eV below the conduction-band bottom.", "At a charge of −1, it has 6 F at 1.74 to 1.94 Å, where Ti had 7 F at 1.81 to 2.10 Å (of which 1 F is now 2.74 Å away), and lies 0.4 Å off the site. At a charge of 0, with one unpaired electron and 97% of the atoms' spin on two F, it has 6 F at 1.72 to 1.87 Å, where Ti had 7 F at 1.81 to 2.10 Å (of which 1 F is now 2.91 Å away), and lies 0.3 Å off the site, and one F atom has moved 2.2 Å off its site. At a charge of +1, it has 6 F at 1.72 to 1.89 Å, where Ti had 7 F at 1.81 to 2.10 Å (of which 1 F is now 2.74 Å away), and lies 0.3 Å off the site, and one F atom has moved 2.0 Å off its site, and two F have formed a bond of 1.52 Å. At a charge of +2, with one unpaired electron and 80% of the atoms' spin on two F, it has 6 F at 1.72 to 1.89 Å, where Ti had 7 F at 1.81 to 2.10 Å (of which 1 F is now 2.78 Å away), and lies 0.3 Å off the site, and one F atom has moved 2.1 Å off its site, and two F have formed a bond of 1.52 Å. At a charge of +3, it has 6 F at 1.73 to 1.93 Å, where Ti had 7 F at 1.81 to 2.10 Å (of which 1 F is now 2.56 Å away), and lies 0.3 Å off the site, and 4 F atoms have moved 1.1 to 1.2 Å off their sites, and two F have formed a bond of 1.49 Å.", "Formation energy, not settled: 1.22 eV with the Fermi level in mid-gap (−2.05 eV at the valence-band top and −1.88 eV at the conduction-band bottom), under the conditions of growth that favour the defect most, with chemical potentials, counted from the elements at 0 K, of −12.21 eV for Al and −13.75 eV for Ti, in equilibrium with F₂ gas at 1000 K and 1 bar, solid TiF₄ from the Materials Project and solid AlF₃ from the Materials Project. Where the energy is below zero, the defect would form until it had moved the Fermi level. These energies put the crystal 32 meV per atom above its competing phases of other formulas, so it is taken as level with them, which narrows the chemical potentials' range or fixes them.", "At a charge of 0 the defect can capture an electron from the conduction-band bottom, which frees 3.68 eV. Its luminescence isn't settled, since the run at a charge of −1 with the atoms held didn't finish.", "At a charge of +3 at least one starting structure didn't settle, or rearranged the whole cell, and is left out.", "These further numbers aren't settled. Another state at a charge of +3 isn't counted, since the whole cell rearranged. If it is counted, then by r²SCAN's own states, at +3, +2, +1, 0 and −1, (+3/+2) lies 1.50 eV above the valence-band top."]}, "run_times": {"this_property": ["Our DFT code, r²SCAN single point (26 atoms, 40 k-points): 16 s on 4 vCPUs (Intel Xeon).", "Our DFT code, HSE06 single point with band energies (26 atoms, 20 k-points, bands at 2 k-points): 2.2 min on 16 vCPUs (Intel Xeon).", "Our DFT code, r²SCAN single point with band energies (26 atoms, 60 k-points, bands at 4 k-points): 6 s on 16 vCPUs (AMD EPYC).", "Our DFT code, r²SCAN DFPT Γ-point phonons, permittivity and Born charges with their ground state (26 atoms, 40 k-points, further k-points of its own for the field's response): 66 s on 16 vCPUs (AMD EPYC).", "pydefect, finite-size charge corrections, 18 runs: 2 to 4 s each on 4 vCPUs, summing to 56 s.", "Its runs, timed or not, include those on the perfect crystal, and any on an element, but not those behind its hull of competing phases."]}}